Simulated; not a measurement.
{"material": "A free film of α (corundum, R-3c) Al2O3 with (11-20) faces, 6 layers of cations thick, at its crystal's own lattice, with 4 × (H2O taken up) on each face of the cell", "series": ["A free film of α (corundum, R-3c) Al2O3 with (11-20) faces, 6 layers of cations thick, at its crystal's own lattice, with both faces ended alike. What changes is the ending.", "A free film of α (corundum, R-3c) Al2O3 with (11-20) faces, 6 layers of cations thick, at its crystal's own lattice, with n × (H2O taken up) on each face of the cell. What changes is the number n.", "A free film of a compound in the phase α (corundum, R-3c) with (11-20) faces, 6 layers of cations thick, at its crystal's own lattice, with 4 × (H2O taken up) on each face of the cell. What changes is the compound."], "method": "Plane-wave PAW DFT in VASP 6.6.1, with static nuclei and a 600 eV cutoff, on a neutral periodic film of Al24O44H16 with 14 Å of vacuum and a dipole correction. It was cut from the crystal's r²SCAN+rVV10 structure (indexed on a cell of 4.750, 4.750 and 12.963 Å at 90.0°, 90.0° and 120.0°), with a face of 5.118 × 6.982 Å at 84.2°. Energies are on a 2×2 k-mesh that is shifted off Γ. Levels are on a 4×2 one with Γ, which can miss a band's edge, and so are HSE06's energies, as differences from r²SCAN+rVV10's. One-shot HSE06 is HSE06's energy and levels on r²SCAN+rVV10's orbitals, without self-consistency. There is no vibrational energy, substrate or electrode. The learned potential PET-MAD, with an electrostatic term of ours, relaxed 723 arrangements of a face on 1 cut of the crystal, with the inside held, and then 48 whole films. It also relaxed 5 starts made from the forms that like films take at another thickness or strain, in a smaller cell or in a like compound. With steps from PET-MAD, r²SCAN+rVV10 relaxed 4 structures, and this is the lowest that keeps the phase. The others ended +0.00, +0.00 and +0.11 eV from it. No larger cell was searched, and no other phase unless this film or a like one fell into it. Every atom was free, with no symmetry. The other functionals' values are single points on that structure and on its crystal's. By our own marks, a film keeps its phase if at most a twentieth of its middle layers' bonds break, as few are new, and as vectors they lie within 0.35 Å of the crystal's on average. A bond that moves by over 1.2 Å counts as broken.", "known_errors": ["r²SCAN+rVV10's adsorption energies of water, with no vibrations, against 10 heats measured on oxides' powders: 39% off on average (our mark is 25%), and 10 are too large in size; the changes between them are 59% off (mark 50%), and 26 of 33 go the right way. This missed our marks.", "r²SCAN+rVV10's adsorption energies of water and ammonia, with no vibrations, against 6 from thermal desorption off single faces of TiO2 and MgO: 24% off on average (our mark is 25%), and 5 are too large in size; the changes between them are 40% off (mark 50%), and 6 of 6 go the right way. This met our marks.", "r²SCAN+rVV10's surface energies with water, against 7 measured on powders: 62% off on average (our mark is 25%), and 0 are too large in size; the changes between them are 92% off (mark 50%), and 13 of 17 go the right way. This missed our marks.", "The crystals' ionisation energies in HSE06, one-shot or self-consistent, against 9 from photoemission on oxides and GaN: 7% off on average (our mark is 10%), and 3 are too large in size; the changes between them are 71% off (mark 50%), and 24 of 27 go the right way. This missed our marks.", "A search with twice the effort, from another seed, found a lower form, by over 0.02 J/m², in 3 of 34 films with an ending or moved ions that keep their phase. The largest gain was 0.09 J/m², or 8% of their mean surface energy.", "The records give the forms so found, but a film with no such start may have missed as much.", "With hydrogen on the faces, the levels depend on which of several nearly tied arrangements is lowest. In 33 of our first 94 watered films with several forms, those within 0.1 eV of each other differed by over 0.5 eV in the vacuum's step, and by up to 1.9 eV, or 30% of an ionisation energy.", "In PBEsol, Quantum ESPRESSO's energies for each area differ from VASP's by 1.1% on average, in 82 of our bare films.", "On average over the 27 of our bare Al2O3 films that had both, one-shot HSE06 differs from self-consistent HSE06 by 0.2% in the energy for each area, +0.06 eV (+0.8%) in the ionisation energy and -0.01 eV (-0.2%) in the gap."], "doubts": ["Some of these results are doubtful; see the notes after them."], "thickness_at_the_crystal's_density_nm": 1.42, "r²SCAN+rVV10_phase": "Of the 72 bonds that its middle has as cut, it has broken 0, and it has made 0 new. As vectors they lie 0.01 Å from the crystal's. The coordination there is 5.8. So it keeps its phase.", "energies": {"about": "The film's energy over that of its crystal and the gases, for the area of its two faces, so it's their mean. The cell takes up 8 H2O, as free molecules at 0 K.", "surface_energy_J_per_m2": {"r²SCAN+rVV10": -0.491, "r²SCAN": -0.461, "PBEsol": -0.564, "LDA": -1.09, "one-shot HSE06": -0.25}, "the_compound's_usual_phase": "α (corundum, R-3c)", "the_film's_energy_over_that_phase's_crystal_and_the_gases_meV_per_cation": {"r²SCAN+rVV10": -90.7, "r²SCAN": -85.3, "PBEsol": -104.3, "LDA": -201.5, "one-shot HSE06": -46.3}, "coverage": "11.25 × (H2O taken up) per nm²", "energy_of_the_change_from_the_bare_film_eV": {"for": "each (H2O taken up)", "r²SCAN+rVV10": -1.677, "r²SCAN": -1.526, "PBEsol": -1.509, "LDA": -1.938, "one-shot HSE06": -1.318, "methods_agree_on_the_sign": "yes"}}, "r²SCAN+rVV10_stress": {"about": "The film's stress beyond its crystal's, as the mean of its two faces. It's positive where a face would shrink, and x is along the cell's first axis.", "surface_stress_N_per_m": {"xx": -3.29, "yy": -0.49, "xy": -0.84}}, "levels_eV": {"the_top's_vacuum_over_the_bottom's": {"r²SCAN+rVV10": -0.52, "r²SCAN": -0.52, "PBEsol": -0.53, "LDA": -0.55}, "about_the_edges": "Against the vacuum beside each face. The film's own edges are its last filled and first empty levels, wherever in the film they lie. The crystal's edges are those of the bulk, placed by the mean potential at the middle layers' cations, so they leave out surface states and confinement.", "the_film's_own_edges": {"r²SCAN+rVV10": {"top": {"ionisation_energy": 6.01, "electron_affinity": 0.75}, "bottom": {"ionisation_energy": 6.54, "electron_affinity": 1.27}, "gap": 5.27}, "one-shot HSE06": {"top": {"ionisation_energy": 6.87, "electron_affinity": 0.8}, "bottom": {"ionisation_energy": 7.4, "electron_affinity": 1.32}, "gap": 6.07}}, "the_crystal's_edges": {"r²SCAN+rVV10": {"top": {"ionisation_energy": 6.32, "electron_affinity": -0.87}, "bottom": {"ionisation_energy": 6.84, "electron_affinity": -0.35}, "gap": 7.19}, "one-shot HSE06": {"top": {"ionisation_energy": 7.13, "electron_affinity": -1.01}, "bottom": {"ionisation_energy": 7.65, "electron_affinity": -0.49}, "gap": 8.14}}, "change_in_the_crystal's_ionisation_energy_from_the_bare_film_as_the_faces'_mean": {"r²SCAN+rVV10": -2.25, "one-shot HSE06": -2.25, "methods_agree_on_the_sign": "yes"}}, "r²SCAN+rVV10_structure": {"about": "Coordinations are Hoppe's effective ones, with their weighted bond lengths. An anion's charge is Bader's, with its hydrogens'. A face's anions are those down to 1.2 Å under its outer layer of cations.", "space_group_within_0.05_A": "P1", "its_cut_leaves_two_like_faces": true, "the_crystal": {"coordination": 5.8, "bond_A": 1.899, "bader_charge_e": 2.52, "anions": ["6 O on 4 cations at 1.91 Å, -1.68 e"]}, "layers_of_cations_from_the_top": {"coordination": [5.8, 5.8, 5.8, 5.8, 5.8, 5.8], "bond_A": [1.892, 1.898, 1.899, 1.899, 1.899, 1.892], "bader_charge_e": [2.52, 2.52, 2.52, 2.52, 2.52, 2.52]}, "spacings_between_them_A": [2.381, 2.375, 2.376, 2.375, 2.38], "their_changes_from_the_crystal's_percent": [0.3, 0.0, 0.0, 0.0, 0.2], "each_face's_anions_and_any_foreign_ones_inside": {"top": ["1 O on 3 cations at 1.84 Å, -1.65 e", "3 O on 4 cations at 1.91 Å, -1.68 e", "1 OH on 1 cation at 1.86 Å, -0.77 e", "2 OH on 2 cations at 1.90 Å, -0.84 e", "1 OH on 3 cations at 1.95 Å, -0.87 e", "1 OH2 on 0 cations, -0.01 e", "1 OH2 on 1 cation at 1.92 Å, -0.07 e"], "bottom": ["1 O on 3 cations at 1.87 Å, -1.64 e", "3 O on 4 cations at 1.91 Å, -1.68 e", "1 OH on 1 cation at 1.86 Å, -0.78 e", "2 OH on 2 cations at 1.88 Å, -0.85 e", "1 OH on 3 cations at 1.95 Å, -0.88 e", "1 OH2 on 0 cations, +0.00 e", "1 OH2 on 1 cation at 1.93 Å, -0.05 e"]}, "cell_A": [[5.118, 0.0, 0.0], [0.71, 6.946, 0.0], [0.0, 0.0, 33.1]], "fractional_positions": {"H": "0.2613 0.5289 0.7889; 0.4481 0.6168 0.7576; 0.7397 0.4029 0.7458; 0.4193 0.8726 0.7294; 0.0295 0.2216 0.7283; 0.3432 0.4126 0.7241; 0.0401 0.9930 0.7207; 0.9425 0.6380 0.7154; 0.4394 0.6272 0.2741; 0.4700 0.0602 0.2695; 0.8486 0.4025 0.2633; 0.7554 0.9498 0.2600; 0.0735 0.6791 0.2517; 0.4761 0.3520 0.2507; 0.0985 0.3778 0.2256; 0.9057 0.2358 0.2111", "O": "0.4203 0.5005 0.7737; 0.8650 0.4048 0.7240; 0.1546 0.0965 0.7228; 0.5044 0.7565 0.7174; 0.0053 0.7470 0.7004; 0.3547 0.4093 0.6945; 0.6502 0.0963 0.6925; 0.6582 0.5964 0.6524; 0.3438 0.9031 0.6506; 0.0102 0.2513 0.6460; 0.5033 0.2559 0.6286; 0.1570 0.5980 0.6236; 0.8486 0.9032 0.6233; 0.8506 0.4042 0.5797; 0.1553 0.0982 0.5794; 0.5030 0.7502 0.5737; 0.0033 0.7502 0.5574; 0.6561 0.0978 0.5517; 0.3500 0.4041 0.5514; 0.6566 0.5975 0.5077; 0.3499 0.9038 0.5077; 0.0030 0.2507 0.5019; 0.5030 0.2506 0.4856; 0.8499 0.9039 0.4799; 0.1565 0.5974 0.4798; 0.8499 0.4040 0.4361; 0.1558 0.0977 0.4358; 0.5028 0.7505 0.4302; 0.0025 0.7505 0.4139; 0.6553 0.0981 0.4080; 0.3503 0.4036 0.4078; 0.6558 0.5978 0.3643; 0.3483 0.9034 0.3642; 0.0030 0.2541 0.3588; 0.5092 0.2510 0.3413; 0.8465 0.9036 0.3368; 0.1533 0.5950 0.3359; 0.1568 0.0980 0.2941; 0.8490 0.4079 0.2933; 0.4969 0.7414 0.2884; 0.9845 0.7653 0.2711; 0.6580 0.0791 0.2655; 0.3284 0.4274 0.2626; 0.9204 0.3713 0.2145", "Al": "0.7176 0.3427 0.6749; 0.7091 0.8543 0.6738; 0.3057 0.6590 0.6727; 0.3142 0.1477 0.6719; 0.7976 0.6484 0.6021; 0.7993 0.1495 0.6016; 0.2070 0.3546 0.6012; 0.2038 0.8521 0.6007; 0.7069 0.8524 0.5298; 0.7072 0.3526 0.5297; 0.2994 0.1490 0.5296; 0.2997 0.6487 0.5295; 0.7994 0.6489 0.4580; 0.7993 0.1488 0.4579; 0.2070 0.3525 0.4578; 0.2067 0.8525 0.4578; 0.7038 0.8520 0.3867; 0.7067 0.3544 0.3864; 0.2990 0.1490 0.3859; 0.2968 0.6484 0.3855; 0.8145 0.1497 0.3157; 0.7998 0.6576 0.3149; 0.2049 0.8538 0.3137; 0.2166 0.3467 0.3126"}}, "notes_on_the_results": {"doubts": ["Some of its molecules are on no cation, and can turn at little cost, so its levels and the vacuum's step are those of just one of many nearly tied arrangements."]}, "run_times": ["a search of the faces with the learned potential PET-MAD, 5 runs (60 to 84 atoms): 154 to 655 s each on 16 vCPUs (AMD EPYC, Intel Xeon).", "relaxations with the learned potential PET-MAD, 4 runs (60 to 84 atoms): 22 to 85 s each on 8 vCPUs (AMD EPYC, Intel Xeon).", "a film's PBEsol single point in Quantum ESPRESSO (60 atoms): 687 s on 16 vCPUs (AMD EPYC).", "a crystal's PBEsol single point in Quantum ESPRESSO (10 atoms): 27 s on 8 vCPUs (Intel Xeon)."]}